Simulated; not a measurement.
{"formula": "Cs3KBr4", "space_group": "Cmmm", "property": "band gap", "method": {"name": "HSE06, without phonons or spin–orbit coupling, but for the values that name the coupling", "program": "dft"}, "notes": ["The change that spin–orbit coupling makes to the gap is from HSE06 made self-consistent with it.", "Coordinates of k are in the reciprocal axes of the conventional cell."], "values": {"band_gap_eV": 5.48, "gap_type": "direct", "valence_top_at": "Γ", "conduction_bottom_at": "Γ", "least_direct_gap_eV": 5.48, "band_gap_with_spin_orbit_eV": 5.29, "least_direct_gap_with_spin_orbit_eV": 5.29}, "structure": {"cell": {"a": 10.029, "b": 14.131, "c": 4.98}, "sites": [["Cs", "2a", 0, 0, 0], ["Cs", "4f", 0.25, 0.25, 0.5], ["K", "2b", 0.5, 0, 0], ["Br", "4h", 0.2682, 0, 0.5], ["Br", "4i", 0, 0.2603, 0]], "relaxed_in": "r²SCAN+rVV10", "starting_structure": "a calculated one from the Alexandria database"}, "ground_state": {"method": "r²SCAN+rVV10", "program": "dft", "energy_above_hull_meV_per_atom": 46, "band_gap_eV": 4.79, "magnetic_order": "none"}, "notes_on_the_results": {"notes": ["The valence bands are as high at the zone-boundary point k = (0, 1, 0.5), to within 0.01 eV."], "on_the_method": {"known_error": "In our tests on ten ionic halides to which it gave 4 to 6 eV, HSE06 was 1.1 to 2.6 eV narrower than the measured band gap."}}, "run_times": {"this_property": ["HSE06 single point (8 atoms, 16 k-points): 9 s on 16 vCPUs (Intel Xeon).", "r²SCAN+SOC single point with band energies (8 atoms, 16 k-points, with a search for the band edges over many further k-points): 5 s on 16 vCPUs (AMD EPYC).", "HSE06 single point with band energies (8 atoms, 12 k-points, bands at 3 k-points): 9 s on 16 vCPUs (Intel Xeon).", "HSE06+SOC single point with band energies (8 atoms, 12 k-points, bands at 1 k-point): 47 s on 16 vCPUs (Intel Xeon).", "r²SCAN single point, 2 runs (8 atoms): 9 s (32 k-points) and 13 s (120 k-points) on 4 vCPUs (Intel Xeon).", "r²SCAN single point with band energies, 2 runs (8 atoms, 32 k-points): 10 s (bands at 8 k-points) and 18 s (bands at 45 k-points) on 4 vCPUs (Intel Xeon).", "Together these used 22 vCPU-minutes."]}}